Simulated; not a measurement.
{"material": "amorphous SiO₂/largely crystalline HfO₂ with an oxide layer of 75% Ti and 25% Dy", "family": "dipole layers between amorphous silica and largely crystalline hafnia", "design": {"dopant": "Dy", "codopant": "Ti", "share": 75}, "added_cations_1e14_per_cm2": {"Dy": 1.81, "Ti": 5.44}, "method": "Learned potentials made this structure. NEP89 quenched the two films, and PET-MAD relaxed them, and then, with every mass set to 25 u, melted the middle of the stack at 5000 K, held it at 3200 K for 4.5 ps, cooled it to 1400 K in 9 ps and then to 100 K, and relaxed it. r²SCAN in our DFT code at 500 eV (PAW, Γ point, dipole correction) then relaxed it for up to 12 steps, towards 0.12 eV/Å. Atoms tagged 0 stayed where the potentials put them, and those tagged 2 moved as one body. The undoped stacks' and crystalline oxides' values were calculated beforehand in our DFT code, with the same PAW files. A threshold shift is the vacuum step of a blank, which is the same stack with a layer of HfO₂, less this stack's. The learned potential is poor for open 4f shells, so it melted Y in place of Dy, and only the DFT relaxation tells the two apart. There Dy is trivalent, with its 4f electrons held in the core, so their levels are left out of the gap.", "check_against_measurements": "This method missed its check: for six elements, differences between mean shifts were 0.32 V off, where 0.25 was allowed and predicting no change gives 0.44. That supports a large change's direction, and not its size. The other quantities are unchecked. Measured with Dy alone, in other stacks: about −0.25 V from a 1 nm cap, of which an unknown share reached the interface (Van Elshocht et al., Journal of Vacuum Science and Technology B 27, 209, 2009). Measured with Ti alone, in other stacks: about +0.25 V for 1 nm of its oxide (Maeng et al., Applied Physics Letters 96, 082905, 2010).", "limits": "There is no silicon channel, gate metal or fixed charge, and the layer was put at the interface by hand. The potentials have no explicit long-range electrostatics. PET-MAD's energies favour large dipoles more than r²SCAN's do, so it probably exaggerates differences between layers. The slab's free faces can set its gap. The melt's height is fixed by an assumed volume for each oxide, which the added thickness mostly repeats.", "note": "This is one small glass. Its step scatters from glass to glass by 0.6 to 1.2 V, depending on the layer, so only the mean of many is a prediction. A state's shares are as our DFT code divides it among the atoms, and another division would give other shares.", "caution": "Some of these results are doubtful; see the notes after them.", "zero_of_the_shifts": "The blank only adds HfO₂ to HfO₂, which should shift nothing, yet its vacuum step lies 0.26 ± 0.05 V from that of the stack with no layer, for an unknown cause. So the zero of these shifts is unsure by about that much, and those from the blank were mostly more negative than the measured ones. This layer's mean shift is negative from the blank and positive from the stack with no layer, so the calculation doesn't show which way it moves a threshold.", "threshold_shift_of_all_cells_V": {"mean": -0.011, "standard_error": 0.064, "cells": 127, "mean_from_the_stack_with_no_layer": 0.257}, "r2SCAN": {"vacuum_step_hafnia_less_silica_eV": -1.954, "slab_gap_eV": 2.577, "highest_filled_state_shares": {"Si": 0.04, "O": 0.94, "Hf": 0.0, "Ti": 0.0, "Dy": 0.01}, "lowest_empty_state_shares": {"Si": 0.0, "O": 0.2, "Hf": 0.04, "Ti": 0.75, "Dy": 0.0}, "threshold_shift_V": 0.088, "largest_force_left_eV_per_angstrom": 0.065, "dopants": {"Dy": {"effective_coordination_number": 5.07, "oxygen_bond_angstrom": 2.246, "share_of_its_oxygens_on_Si": 0.55, "share_of_its_oxygens_on_Hf": 0.45}, "Ti": {"effective_coordination_number": 4.53, "oxygen_bond_angstrom": 1.884, "share_of_its_oxygens_on_Si": 0.48, "share_of_its_oxygens_on_Hf": 0.56}}, "Si_O_Si_bridges": 38, "oxygens_on_one_Si": 20, "O_O_bonds": 0}, "structure_from_the_learned_potentials": {"cell_angstrom": [10.5, 10.5, 29.0], "elements": "Si O O O O Si O Si O O O O O O O O Si O O O O Si Si O Si Si Si Si O O O O O O O O O Si O O O Si Si O O O Si O Si Si Si Si O O Si O O O O O O O Si Si O O Si Si O Si O O O O O O O Hf O O O O O O Hf Hf Hf Hf Hf Hf Hf O O Hf Hf Hf Hf Hf Hf Hf Hf Hf Hf O O O O O Hf O O O Hf O O Hf O O O O O O O O O O O O O Hf O O Hf O O O O O Hf O O O O O O O Ti Ti O Ti O O Ti Dy O O O O O O O O Ti Ti Dy O O", "tags": "00000110011001011111111110001000100000011011111001110100100101001111111022111212111212111222212111111221221221112122111222122212221122221112211211111111111111111111111", "positions_angstrom": [[9.438, 1.567, 7.339], [3.667, 6.087, 7.499], [10.252, 8.343, 5.719], [7.912, 2.169, 7.492], [0.241, 3.894, 8.62], [0.276, 9.464, 11.657], [4.412, 0.27, 17.74], [0.986, 3.529, 7.247], [6.335, 0.138, 7.254], [5.263, 6.592, 14.863], [6.174, 9.883, 10.366], [3.45, 8.221, 9.022], [4.907, 9.695, 5.362], [1.586, 1.836, 10.859], [9.073, 8.654, 8.218], [2.136, 0.177, 16.673], [0.653, 5.067, 11.983], [8.584, 1.622, 12.818], [1.362, 5.411, 10.488], [3.437, 7.387, 13.632], [1.824, 9.908, 11.978], [6.861, 8.893, 11.439], [7.202, 2.562, 12.599], [0.683, 6.467, 12.81], [10.436, 5.08, 9.69], [6.342, 1.71, 7.609], [2.511, 9.424, 8.432], [1.383, 8.343, 5.922], [8.78, 7.274, 14.365], [2.467, 2.821, 7.369], [5.47, 8.047, 7.302], [5.261, 2.635, 6.793], [6.602, 2.648, 14.119], [9.355, 0.16, 6.559], [1.267, 4.969, 6.573], [10.402, 2.577, 6.483], [9.43, 6.233, 8.959], [3.481, 10.419, 5.774], [10.253, 1.352, 8.733], [1.67, 10.292, 9.432], [5.392, 6.463, 9.426], [2.72, 5.62, 6.252], [3.545, 9.874, 16.666], [9.744, 4.698, 11.145], [5.82, 1.736, 9.171], [5.849, 7.979, 12.34], [8.695, 0.098, 13.352], [7.583, 8.795, 5.974], [6.082, 9.27, 6.438], [5.531, 0.886, 10.527], [2.604, 0.876, 11.761], [9.206, 7.764, 9.58], [2.229, 6.995, 5.488], [10.049, 0.194, 10.894], [9.071, 9.065, 6.63], [2.196, 9.582, 5.203], [7.248, 3.949, 11.834], [1.453, 8.596, 7.528], [3.56, 4.339, 5.586], [7.843, 7.841, 10.571], [3.37, 10.364, 7.414], [10.41, 8.209, 10.64], [4.518, 7.212, 8.311], [3.714, 2.834, 6.272], [7.56, 9.754, 12.595], [7.123, 3.086, 18.43], [8.773, 5.996, 15.415], [4.083, 5.875, 13.846], [10.011, 9.541, 13.105], [0.628, 0.915, 9.943], [3.955, 0.664, 10.898], [3.457, 1.497, 5.343], [0.31, 9.791, 21.77], [3.814, 2.017, 21.978], [0.244, 3.274, 18.161], [0.052, 0.782, 17.784], [7.258, 0.543, 17.796], [7.312, 0.545, 23.359], [5.459, 3.4, 20.219], [7.308, 9.791, 21.772], [1.997, 3.361, 20.019], [5.504, 8.669, 20.136], [2.108, 0.585, 19.484], [5.56, 6.952, 23.79], [7.19, 4.635, 19.744], [3.812, 0.543, 23.357], [8.979, 2.129, 18.322], [7.238, 9.88, 19.642], [2.102, 7.183, 18.524], [2.061, 8.382, 22.254], [9.061, 3.135, 22.274], [9.059, 4.509, 23.744], [2.062, 1.695, 23.794], [9.258, 7.458, 18.304], [5.561, 8.382, 22.254], [0.295, 10.054, 19.64], [0.218, 10.27, 15.892], [1.847, 2.028, 18.03], [4.049, 3.979, 16.436], [3.813, 4.59, 19.652], [3.938, 9.852, 19.638], [7.31, 5.801, 23.369], [3.81, 5.802, 23.368], [3.436, 5.553, 17.707], [9.06, 6.95, 23.79], [5.559, 9.756, 23.721], [8.803, 5.861, 19.56], [2.059, 4.509, 23.743], [5.562, 3.134, 22.275], [2.285, 8.559, 20.117], [8.592, 0.024, 14.984], [5.442, 2.336, 16.491], [0.31, 5.801, 23.367], [4.032, 9.555, 15.173], [3.809, 4.542, 21.789], [0.312, 0.545, 23.358], [0.525, 1.369, 14.654], [3.557, 8.51, 17.684], [8.548, 2.504, 16.397], [0.31, 4.543, 21.788], [5.56, 4.51, 23.743], [7.311, 4.543, 21.788], [8.138, 6.383, 16.873], [0.311, 2.02, 21.979], [9.064, 9.754, 23.722], [2.06, 6.951, 23.788], [5.6, 0.702, 19.812], [3.811, 7.265, 21.973], [0.31, 7.264, 21.971], [9.061, 8.38, 22.255], [0.57, 8.59, 18.31], [9.094, 3.377, 20.108], [2.063, 3.134, 22.274], [9.062, 1.694, 23.796], [7.31, 7.264, 21.972], [7.313, 2.019, 21.98], [0.399, 6.13, 18.206], [1.026, 8.616, 15.218], [0.291, 4.681, 19.656], [5.564, 1.694, 23.797], [2.062, 9.756, 23.723], [2.184, 5.872, 20.006], [9.096, 8.605, 20.063], [3.806, 9.79, 21.77], [9.002, 0.606, 19.766], [2.321, 2.794, 16.11], [7.586, 9.68, 16.468], [4.963, 8.289, 14.133], [10.427, 5.918, 15.515], [0.133, 7.295, 14.333], [2.826, 1.633, 13.175], [3.821, 2.942, 18.31], [5.595, 1.925, 18.298], [5.867, 6.834, 17.136], [6.356, 8.69, 15.639], [3.325, 4.752, 14.724], [1.066, 3.882, 13.018], [9.249, 8.992, 16.769], [4.635, 5.283, 12.499], [7.25, 8.464, 18.148], [8.054, 4.711, 14.848], [5.904, 4.74, 16.482], [1.704, 2.627, 14.244], [7.118, 3.343, 15.695], [6.241, 5.762, 11.256], [6.17, 1.592, 11.793], [5.641, 5.771, 19.202]]}, "structure_after_r2SCAN": {"cell_angstrom": [10.5, 10.5, 29.0], "elements": "Si O O O O Si O Si O O O O O O O O Si O O O O Si Si O Si Si Si Si O O O O O O O O O Si O O O Si Si O O O Si O Si Si Si Si O O Si O O O O O O O Si Si O O Si Si O Si O O O O O O O Hf O O O O O O Hf Hf Hf Hf Hf Hf Hf O O Hf Hf Hf Hf Hf Hf Hf Hf Hf Hf O O O O O Hf O O O Hf O O Hf O O O O O O O O O O O O O Hf O O Hf O O O O O Hf O O O O O O O Ti Ti O Ti O O Ti Dy O O O O O O O O Ti Ti Dy O O", "tags": "00000110011001011111111110001000100000011011111001110100100101001111111022111212111212111222212111111221221221112122111222122212221122221112211211111111111111111111111", "positions_angstrom": [[9.438, 1.567, 7.339], [3.667, 6.087, 7.499], [10.252, 8.343, 5.719], [7.912, 2.169, 7.492], [0.241, 3.894, 8.62], [0.294, 9.421, 11.627], [4.4, 0.119, 17.473], [0.986, 3.529, 7.247], [6.335, 0.138, 7.254], [5.188, 6.483, 14.682], [6.115, 9.793, 10.233], [3.45, 8.221, 9.022], [4.907, 9.695, 5.362], [1.572, 1.811, 10.849], [9.073, 8.654, 8.218], [2.11, 0.068, 16.43], [0.643, 5.029, 11.922], [8.561, 1.569, 12.692], [1.36, 5.374, 10.447], [3.415, 7.246, 13.372], [1.825, 9.882, 11.969], [6.828, 8.822, 11.303], [7.155, 2.451, 12.448], [0.709, 6.433, 12.731], [10.424, 5.082, 9.662], [6.342, 1.71, 7.609], [2.511, 9.424, 8.432], [1.383, 8.343, 5.922], [8.651, 7.157, 14.074], [2.467, 2.821, 7.369], [5.47, 8.047, 7.302], [5.261, 2.635, 6.793], [6.519, 2.566, 13.949], [9.355, 0.16, 6.559], [1.267, 4.969, 6.573], [10.402, 2.577, 6.483], [9.43, 6.233, 8.959], [3.481, 10.419, 5.774], [10.253, 1.352, 8.733], [1.641, 10.262, 9.43], [5.412, 6.443, 9.391], [2.72, 5.62, 6.252], [3.509, 9.758, 16.388], [9.712, 4.724, 11.113], [5.805, 1.724, 9.157], [5.834, 7.902, 12.204], [8.665, 0.045, 13.21], [7.583, 8.795, 5.974], [6.082, 9.27, 6.438], [5.489, 0.795, 10.442], [2.609, 0.84, 11.709], [9.214, 7.752, 9.552], [2.229, 6.995, 5.488], [10.046, 0.157, 10.895], [9.071, 9.065, 6.63], [2.196, 9.582, 5.203], [7.223, 3.774, 11.59], [1.453, 8.596, 7.528], [3.56, 4.339, 5.586], [7.834, 7.782, 10.487], [3.37, 10.364, 7.414], [10.408, 8.176, 10.622], [4.518, 7.212, 8.311], [3.714, 2.834, 6.272], [7.588, 9.675, 12.415], [7.095, 2.953, 18.111], [8.636, 5.898, 15.129], [4.071, 5.747, 13.623], [10.008, 9.476, 13.08], [0.614, 0.894, 9.937], [3.913, 0.594, 10.792], [3.457, 1.497, 5.343], [0.278, 9.571, 21.462], [3.782, 1.797, 21.67], [0.201, 3.115, 17.888], [0.013, 0.619, 17.535], [7.249, 0.416, 17.55], [7.281, 0.324, 23.051], [5.439, 3.18, 19.897], [7.277, 9.57, 21.464], [1.954, 3.152, 19.723], [5.463, 8.475, 19.823], [2.076, 0.386, 19.224], [5.529, 6.731, 23.482], [7.167, 4.471, 19.449], [3.78, 0.323, 23.05], [8.939, 1.959, 18.042], [7.204, 9.719, 19.359], [2.068, 7.007, 18.218], [2.029, 8.162, 21.947], [9.03, 2.915, 21.966], [9.028, 4.289, 23.436], [2.03, 1.474, 23.486], [9.226, 7.291, 17.978], [5.53, 8.161, 21.946], [0.249, 9.868, 19.345], [0.207, 10.134, 15.656], [1.82, 1.894, 17.825], [4.037, 3.839, 16.169], [3.804, 4.451, 19.366], [3.899, 9.665, 19.345], [7.278, 5.581, 23.061], [3.779, 5.582, 23.06], [3.448, 5.443, 17.436], [9.028, 6.73, 23.482], [5.528, 9.536, 23.413], [8.776, 5.669, 19.238], [2.027, 4.289, 23.435], [5.53, 2.913, 21.967], [2.267, 8.342, 19.812], [8.497, -0.024, 14.827], [5.393, 2.2, 16.258], [0.279, 5.58, 23.06], [3.975, 9.499, 14.88], [3.777, 4.321, 21.481], [0.28, 0.324, 23.05], [0.48, 1.252, 14.436], [3.516, 8.368, 17.363], [8.568, 2.416, 16.133], [0.278, 4.322, 21.48], [5.529, 4.289, 23.435], [7.28, 4.323, 21.48], [8.008, 6.265, 16.598], [0.28, 1.8, 21.671], [9.032, 9.534, 23.414], [2.028, 6.73, 23.48], [5.563, 0.522, 19.552], [3.779, 7.045, 21.665], [0.278, 7.044, 21.663], [9.03, 8.16, 21.947], [0.538, 8.435, 17.99], [9.044, 3.189, 19.82], [2.031, 2.913, 21.966], [9.03, 1.473, 23.488], [7.279, 7.044, 21.664], [7.281, 1.799, 21.672], [0.367, 5.97, 17.927], [1.055, 8.471, 15.058], [0.248, 4.514, 19.358], [5.532, 1.474, 23.489], [2.03, 9.536, 23.415], [2.137, 5.669, 19.701], [9.073, 8.402, 19.753], [3.774, 9.57, 21.462], [8.966, 0.421, 19.508], [2.261, 2.701, 15.928], [7.53, 9.539, 16.217], [4.89, 8.186, 13.918], [10.28, 5.867, 15.33], [0.026, 7.256, 14.172], [2.873, 1.6, 13.11], [3.79, 2.813, 18.049], [5.552, 1.793, 18.073], [5.766, 6.728, 16.913], [6.275, 8.574, 15.408], [3.292, 4.626, 14.484], [1.027, 3.827, 12.926], [9.209, 8.807, 16.443], [4.702, 5.149, 12.317], [7.22, 8.331, 17.871], [7.967, 4.59, 14.561], [5.868, 4.625, 16.281], [1.653, 2.539, 14.109], [7.089, 3.235, 15.51], [6.33, 5.677, 11.134], [6.122, 1.408, 11.756], [5.592, 5.606, 18.996]]}, "notes_on_the_results": {"known_limit": "Where our DFT code holds a lanthanide's 4f shell in the core, it uses pslibrary's PAW files with an added f projector. That projector was set by agreement with VASP, so a repeat in VASP isn't wholly independent. "}, "run_times": ["melt and quench of 2 cells with the learned potential PET-MAD, 64 runs (167 atoms): 2,048 to 5,146 s each on 4 vCPUs (AMD EPYC, Intel Xeon).", "r²SCAN relaxation in our DFT code, 127 runs (167 atoms): 100 to 1,174 s each on 16 vCPUs (AMD EPYC, Intel Xeon).", "HSE06 single point in our DFT code, 4 runs (167 atoms): 507 to 1,115 s each on 16 vCPUs (AMD EPYC, Intel Xeon)."]}